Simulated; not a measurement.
{"series": "WOF* → WO* + F*, on the clean faces of conductors", "what_changes": "the face", "about": "These values are gathered from the members' own records, and the series may have further members that aren't given here. A pair of members is compared in the methods that have both. The methods disagree on it if two put it in opposite orders, each by more than any stated margin, and it's otherwise too close to tell if one is within that margin. Signs are counted likewise. A percentage is null where the mean size is within the margin. Agreement between methods doesn't show that they're right.", "quantities": [{"quantity": "the reaction's energy, in eV", "methods_and_checks": ["Plane-wave PAW DFT. rev-vdW-DF2 made the structures and vibrations, from starts that learned potentials proposed, and r²SCAN+rVV10, optB88-vdW and RPBE are single points on those structures. optB88-vdW is close kin to rev-vdW-DF2, so their agreement shows little, and RPBE has no dispersion, so it binds large fragments too weakly. A star marks what is adsorbed. Each fragment is alone in its cell on a clean face, where a film that grows is crowded and rough. Energies are electronic, with no zero-point energy unless they say so. Against 9 binding energies of H, O and small molecules on Ru, Rh and Ir, derived from measurements, the mean absolute error was 0.33 eV (29% of the mean size) in rev-vdW-DF2, 0.49 (43%) in r²SCAN+rVV10, 0.33 (29%) in optB88-vdW and 0.29 (25%) in RPBE. In rev-vdW-DF2, all of them were too strong. RPBE's error is mostly that of NH₃ and two alkanes, which it binds too weakly or not at all. In rev-vdW-DF2, 7 differences between them of over 0.2 eV (0.61 on average) were 25% off, and 100% had the right sign. So rev-vdW-DF2 missed our pass mark (0.2 eV and 25%, with differences under 50% off and 85% right in sign). Trends between faces are barely tested. No measured case had a halogen, a precursor or a large ligand, or was on Mo or a compound. In all 26 whole reactions that were checked against tabulated enthalpies (of metal halides, carbonyls and RuO₄), all four methods put the way from the gaseous precursor to the film too far uphill, by a mean 1.6 to 1.9 eV a molecule (47% to 57% of the mean size). Their spread doesn't show this error, and how it's shared among the steps is unknown."], "members": [{"member": "W(110)", "rev-vdW-DF2": 1.05, "r²SCAN+rVV10": 1.09, "optB88-vdW": 1.05, "RPBE": 1.24}, {"member": "tetragonal WSi₂(112)", "rev-vdW-DF2": -0.36, "r²SCAN+rVV10": -0.3, "optB88-vdW": -0.35, "RPBE": -0.55}], "agreement": {"margin": 0.05, "all methods but RPBE": {"on_each_member's_sign": {"agree": 2, "disagree": 0}, "on_each_pair's_order": {"agree": 1, "disagree": 0}}, "all methods": {"on_each_member's_sign": {"agree": 2, "disagree": 0}, "on_each_pair's_order": {"agree": 1, "disagree": 0}}, "r²SCAN+rVV10 against rev-vdW-DF2": {"on_each_member's_sign": {"agree": 2, "disagree": 0}, "on_each_pair's_order": {"agree": 1, "disagree": 0}, "mean_difference": 0.05, "mean_absolute_difference_as_percent_of_the_mean_size": 7.1, "mean_absolute_difference_in_changes_between_members_as_percent_of_their_mean_size": 1.4}, "optB88-vdW against rev-vdW-DF2": {"on_each_member's_sign": {"agree": 2, "disagree": 0}, "on_each_pair's_order": {"agree": 1, "disagree": 0}, "mean_difference": 0.005, "mean_absolute_difference_as_percent_of_the_mean_size": 0.7, "mean_absolute_difference_in_changes_between_members_as_percent_of_their_mean_size": 0.7}, "RPBE against rev-vdW-DF2": {"on_each_member's_sign": {"agree": 2, "disagree": 0}, "on_each_pair's_order": {"agree": 1, "disagree": 0}, "mean_difference": 0.0, "mean_absolute_difference_as_percent_of_the_mean_size": 27.0, "mean_absolute_difference_in_changes_between_members_as_percent_of_their_mean_size": 27.0}}}, {"quantity": "the barrier, as the rise from the reactants to the highest of them, the top and the products, in eV", "methods_and_checks": ["Plane-wave PAW DFT. rev-vdW-DF2 made the structures and vibrations, from starts that learned potentials proposed, and r²SCAN+rVV10, optB88-vdW and RPBE are single points on those structures. optB88-vdW is close kin to rev-vdW-DF2, so their agreement shows little, and RPBE has no dispersion, so it binds large fragments too weakly. A star marks what is adsorbed. Each fragment is alone in its cell on a clean face, where a film that grows is crowded and rough. Energies are electronic, with no zero-point energy unless they say so. Against 15 barriers of small molecules on Ru, Rh, Ir and NiAl, derived from measurements (three are those of functionals that match molecular beams, one of them RPBE), the mean absolute error was 0.41 eV (46% of the mean size) in rev-vdW-DF2, 0.50 (55%) in r²SCAN+rVV10, 0.35 (39%) in optB88-vdW and 0.16 (18%) in RPBE. On average rev-vdW-DF2 put the 7 from the gas 0.56 eV (77%) too low, the 5 splittings on the surface 0.29 eV (31%) too low and the 3 recombinations 0.28 eV (22%) too high. In rev-vdW-DF2, 29 differences between them of over 0.2 eV (0.87 on average) were 58% off, and 86% had the right sign. So rev-vdW-DF2 missed our pass mark (0.2 eV and 25%, with differences under 50% off and 85% right in sign). RPBE met it. Trends between faces are barely tested. No measured case had a halogen, a precursor or a large ligand, or was on Mo or a silicide. In all 26 whole reactions that were checked against tabulated enthalpies (of metal halides, carbonyls and RuO₄), all four methods put the way from the gaseous precursor to the film too far uphill, by a mean 1.6 to 1.9 eV a molecule (47% to 57% of the mean size). Their spread doesn't show this error, and how it's shared among the steps is unknown."], "members": [{"member": "W(110)", "rev-vdW-DF2": 1.25, "r²SCAN+rVV10": 1.33, "optB88-vdW": 1.24, "RPBE": 1.4}, {"member": "tetragonal WSi₂(112)", "rev-vdW-DF2": 0.89, "r²SCAN+rVV10": 0.94, "optB88-vdW": 0.9, "RPBE": 0.95}], "agreement": {"margin": 0.05, "all methods but RPBE": {"on_each_member's_sign": {"agree": 2, "disagree": 0}, "on_each_pair's_order": {"agree": 1, "disagree": 0}}, "all methods": {"on_each_member's_sign": {"agree": 2, "disagree": 0}, "on_each_pair's_order": {"agree": 1, "disagree": 0}}, "r²SCAN+rVV10 against rev-vdW-DF2": {"on_each_member's_sign": {"agree": 2, "disagree": 0}, "on_each_pair's_order": {"agree": 1, "disagree": 0}, "mean_difference": 0.065, "mean_absolute_difference_as_percent_of_the_mean_size": 6.1, "mean_absolute_difference_in_changes_between_members_as_percent_of_their_mean_size": 8.3}, "optB88-vdW against rev-vdW-DF2": {"on_each_member's_sign": {"agree": 2, "disagree": 0}, "on_each_pair's_order": {"agree": 1, "disagree": 0}, "mean_difference": 0.0, "mean_absolute_difference_as_percent_of_the_mean_size": 0.9, "mean_absolute_difference_in_changes_between_members_as_percent_of_their_mean_size": 5.6}, "RPBE against rev-vdW-DF2": {"on_each_member's_sign": {"agree": 2, "disagree": 0}, "on_each_pair's_order": {"agree": 1, "disagree": 0}, "mean_difference": 0.105, "mean_absolute_difference_as_percent_of_the_mean_size": 9.8, "mean_absolute_difference_in_changes_between_members_as_percent_of_their_mean_size": 25.0}}}]}